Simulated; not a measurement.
{"formula": "LiTl2MgCl5", "space_group": "Cmc2_1", "property": "relaxed structure and formation energy", "method": {"name": "r²SCAN+rVV10", "program": "our DFT code"}, "notes": ["A learned potential took the relaxation's first steps, and DFT finished it. No distortion of lower symmetry was looked for, except any that an order of spins or orbitals brings, so the crystal may be unstable against one.", "The values with spin–orbit coupling rest on a further run, with no atom moved. All the others leave it out. In our tests on six compounds, our DFT code and VASP differed by 0.01 eV per atom on average in the coupling's effect on the formation energy.", "The hull is built from a list of measured and predicted phases of these elements, in the same method. Most of those were relaxed by a learned potential and then loosely by DFT, which in a few left the potential's cell as it was.", "Without spin–orbit coupling, which lowers free atoms of Tl, Pb, Bi and Po, the cohesive energy is too high.", "A label such as Tl1 counts that element's sites, in the structure's order.", "The formation energy is relative to bcc Li, hcp Tl, hcp Mg and Cl₂ molecules.", "Our list of phases has no other structure of this formula, so none was compared.", "Without spin–orbit coupling, the gap in r²SCAN+rVV10 of a halide of Tl or Pb is typically about 10% too narrow.", "With spin–orbit coupling a gap in r²SCAN+rVV10 is usually too narrow, so it needn't be nearer the real one than the gap without."], "values": {"formation_energy_eV_per_atom": -1.741, "energy_above_hull_meV_per_atom": 29, "cohesive_energy_eV_per_atom": 3.37, "band_gap_eV": 3.13, "gap_is_direct": false, "least_direct_gap_eV": 3.52, "density_g_per_cm3": 4.52, "volume_Å3_per_atom": 25.18, "magnetic_order": "none", "formation_energy_with_spin_orbit_eV_per_atom": -1.701, "band_gap_with_spin_orbit_eV": 2.85, "least_direct_gap_with_spin_orbit_eV": 3.23, "dimensions_of_bonding": 3, "is_polar": true, "nearest_neighbours_Å": {"Li–Cl": 2.28, "Mg–Cl": 2.46, "Tl–Cl": 3.05}, "neighbours": {"Li": "4 Cl (1 at 2.28, 2 at 2.33 and 1 at 2.44 Å) [LiCl₄, with angles of 96, 101, 111 and 122°]", "Tl1": "8 Cl at 3.05 to 3.61 Å", "Tl2": "6 Cl (2 at 3.10, 3 at 3.19 and 1 at 3.53 Å) [2 more Cl at 3.73 Å]", "Mg": "6 Cl at 2.46 to 2.58 Å [MgCl₆ octahedron, angles 83 to 99°]", "Cl1": "1 Li at 2.28 Å and 4 Tl (2 at 3.05 and 2 at 3.10 Å)", "Cl2": "1 Mg at 2.46 Å and 4 Tl (2 at 3.18 and 2 at 3.19 Å)", "Cl3": "1 Li at 2.44 Å, 2 Mg at 2.58 Å and 1 Tl at 3.37 Å", "Cl4": "2 Mg at 2.54 Å (99° apart) and 3 Tl (1 at 3.19 and 2 at 3.27 Å)", "Cl5": "2 Li at 2.33 Å, 1 Mg at 2.55 Å and 2 Tl at 3.53 and 3.61 Å"}, "shortest_distances_of_other_pairs_Å": {"Li–Mg": 3.42, "Li–Li": 3.85, "Tl–Tl": 3.85, "Mg–Mg": 3.85}, "lowest_mixture_of_other_formulas": [{"formula": "TlMgCl3", "space_group": "Pnma", "share_of_atoms": 0.556, "formation_energy_eV_per_atom": -1.85, "structure_is_from": "OQMD"}, {"formula": "LiCl", "space_group": "Fm-3m", "share_of_atoms": 0.222, "formation_energy_eV_per_atom": -2.126, "structure_is_from": "the Materials Project"}, {"formula": "TlCl", "space_group": "Pm-3m", "share_of_atoms": 0.222, "formation_energy_eV_per_atom": -1.214, "structure_is_from": "the Materials Project"}], "energy_above_that_mixture_meV_per_atom": 29}, "structure": {"cell": {"a": 3.846, "b": 17.922, "c": 13.152}, "sites": [["Li", "4a", 0, 0.0601, 0], ["Tl", "4a", 0, 0.3673, 0.1404], ["Tl", "4a", 0, 0.396, 0.7699], ["Mg", "4a", 0, 0.2911, 0.4285], ["Cl", "4a", 0, -0.0008, 0.1521], ["Cl", "4a", 0, 0.155, 0.4507], ["Cl", "4a", 0, 0.1897, 0.0571], ["Cl", "4a", 0, 0.2196, 0.8033], ["Cl", "4a", 0, 0.4317, 0.4005]], "relaxed_in": "r²SCAN+rVV10", "before_relaxation": {"source": "a calculated one from the Alexandria database", "space_group": "Cmc2_1", "cell": {"a": 3.93, "b": 18.217, "c": 13.704}, "sites": [["Li", "4a", 0, 0.0665, 0], ["Tl", "4a", 0, 0.3696, 0.1349], ["Tl", "4a", 0, 0.3998, 0.7754], ["Mg", "4a", 0, 0.2889, 0.4218], ["Cl", "4a", 0, 0.0027, 0.147], ["Cl", "4a", 0, 0.1541, 0.4467], ["Cl", "4a", 0, 0.1948, 0.0452], ["Cl", "4a", 0, 0.2211, 0.7995], ["Cl", "4a", 0, 0.4279, 0.403]]}}, "notes_on_the_results": {"notes": ["Through its 4 Cl, Li shares edges with 2 Mg, and corners with 2 Li (Li–Cl–Li 111°) and 9 Tl. Through its 8 Cl, Tl1 shares faces with 3 Tl and 1 Mg, edges with 1 Tl and 2 Mg, and corners with 5 Li, 6 Tl and 2 Mg. Through its 6 Cl, Tl2 shares a face with 1 Tl, edges with 3 Tl and 2 Mg, and corners with 4 Li, 6 Tl (Tl–Cl–Tl 112 to 156°) and 1 Mg. Through its 6 Cl, Mg shares a face with 1 Tl, edges with 2 Li, 4 Tl and 2 Mg, and corners with 3 Tl.", "No moments survive from a start with parallel spins.", "The band gap is indirect, from the zone-boundary point k = (0, 1, 0) to a point near k = (0.49, 0, 0). The least direct gap lies at a point near k = (0.49, 0, 0). Here k is in the reciprocal axes of the conventional cell."], "on_the_method": {"known_error": "On compounds with a large volume per atom in our tests, it missed measured formation enthalpies by 0.06 eV per atom and volumes by 1.7% on average. Its competing phases and elements may have used any of our builds. Put on one zero, their energies agreed within 0.13 meV per atom in nine of ten, but about one magnetic run in fifty ended in another state."}}, "run_times": {"relaxation_and_ground_state": ["The learned potential PET-MAD, first guess at the structure, which DFT may not use (18 atoms): 9 s on 4 vCPUs (AMD EPYC).", "Our DFT code, r²SCAN+rVV10 single point, 2 runs (18 atoms, 20 k-points): 20 s and 36 s (spin-polarised) on 4 vCPUs (Intel Xeon).", "Our DFT code, r²SCAN+rVV10 relaxation, 2 runs (18 atoms): 21 s (20 k-points, 8 steps) and 29 s (120 k-points, 2 steps) on 16 vCPUs (Intel Xeon).", "Our DFT code, r²SCAN+rVV10 single point with band energies, 2 runs (18 atoms, 20 k-points): 5 s (bands at 16 k-points) and 17 s (bands at 49 k-points) on 16 vCPUs.", "Our DFT code, r²SCAN+rVV10+SOC single point with band energies, 2 runs (18 atoms, 20 k-points): 10 s (bands at 12 k-points) and 14 s (with a search for the band edges over many further k-points) on 16 vCPUs (AMD EPYC).", "Together these used 30 vCPU-minutes."]}}